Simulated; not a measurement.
{"formula": "Sr2IrAu3Sn4", "space_group": "P-4m2", "property": "Mössbauer parameters", "of": {"nucleus": "119Sn"}, "method": {"name": "r²SCAN", "program": "our DFT code", "known_error": "In our tests its isomer shifts missed 27 measured ones by 0.12 mm/s on average, and its splittings were typically a quarter off, and too large for tin(II)."}, "notes": ["The parameters are for atoms at rest. Velocities are for the γ ray of 23.87 keV. The splitting has the sign of eQVzz, for the excited level's tabulated quadrupole moment Q of −132 mb (Stone, IAEA, INDC(NDS)-0833, 2021). A site's number counts its element's sites in the structure's order.", "The isomer shift is against CaSnO₃ or SnO₂, from the density at the nucleus by a straight line that is fitted to the measured shifts of 27 sites. How well it ranks similar crystals hasn't been tested.", "Spin–orbit coupling is left out, which can move the gradients at and beside Ir, Au and Sn. In our tests it moved some heavy elements' by next to nothing, and Bi's in Bi₂Se₃ by over half."], "structure": {"cell": {"a": 4.668, "c": 11.219}, "sites": [["Sr", "2g", 0, 0.5, 0.2395], ["Ir", "1a", 0, 0, 0], ["Au", "1b", 0.5, 0.5, 0], ["Au", "2g", 0, 0.5, 0.6412], ["Sn", "1c", 0.5, 0.5, 0.5], ["Sn", "1d", 0, 0, 0.5], ["Sn", "2g", 0, 0.5, 0.8809]], "relaxed_in": "r²SCAN", "starting_structure": "a calculated one from the Alexandria database"}, "values": {"sites": {"Sn1": {"isomer_shift_mm_per_s": 2.16, "quadrupole_splitting_mm_per_s": 1.05, "Vzz_1e21_V_per_m2": -12.6, "asymmetry": 0, "Vzz_axis": "along c"}, "Sn2": {"isomer_shift_mm_per_s": 2.18, "quadrupole_splitting_mm_per_s": 1.02, "Vzz_1e21_V_per_m2": -12.3, "asymmetry": 0, "Vzz_axis": "along c"}, "Sn3": {"isomer_shift_mm_per_s": 1.64, "quadrupole_splitting_mm_per_s": 0.64, "Vzz_1e21_V_per_m2": -7.02, "asymmetry": 0.78, "Vzz_axis": "at right angles to c"}}, "mean_isomer_shift_mm_per_s": 1.9}, "ground_state": {"method": "r²SCAN", "program": "our DFT code", "energy_above_hull_meV_per_atom": 72, "magnetic_order": "none"}, "repeats": [{"of": "a Mössbauer calculation", "report": ["Mössbauer parameters of ¹¹⁹Sn, by VASP in r²SCAN, for the crystal at rest and without moments. Every atom is held where it was in our DFT code's calculation of the quadrupole splitting.", "Sn1: quadrupole splitting +1.00 mm/s, from Vzz = −12.1 along c and η = 0.", "Sn2: quadrupole splitting +0.98 mm/s, from Vzz = −11.8 along c and η = 0.", "Sn3: quadrupole splitting +0.58 mm/s, from Vzz = −6.36 at right angles to c and η = 0.76.", "Vzz is in 10²¹ V/m², and the splitting is for Q = −132 mb.", "Spin–orbit coupling is left out, which can move the gradients at and beside Ir, Au and Sn.", "By ABINIT in r²SCAN, with every atom held where it was in our DFT code's calculation, the isomer shift of ¹¹⁹Sn is +2.17 mm/s at Sn1, +2.19 mm/s at Sn2 and +1.64 mm/s at Sn3, with a mean of +1.91. ABINIT freezes the core electrons, so it has a straight-line calibration of its own, which misses 27 measured sites by 0.12 mm/s on average.", "ABINIT's shift is for our DFT code's structure, and comes from a line of its own, fitted to nearly the same measured crystals. The number of sites follows from the structure, which the repeat holds, so it isn't checked."]}], "notes_on_the_results": {"notes": ["By Löwdin's projections, Sn1's valence shell holds 1.52 s and 2.82 p electrons, of which the p orbital along the axis of Vzz holds 1.09 electrons, and the two across it 0.86 each on average; Sn2's valence shell holds 1.53 s and 2.81 p electrons, of which the p orbital along the axis of Vzz holds 1.09 electrons, and the two across it 0.86 each on average; Sn3's valence shell holds 1.39 s and 2.96 p electrons, of which the p orbital along the axis of Vzz holds 0.98 electrons, and the two across it 0.99 each on average. These counts move charge from anions to cations, so they compare only between sites with like neighbours, and to about 0.03 electron. In our tests such counts followed large changes of a gradient, but not always those of about 10%. In a few test crystals an s electron was worth about +3.6 mm/s of shift, and a p electron −0.4."]}, "run_times": {"this_property": ["Our DFT code, r²SCAN single point with electric field gradients, 2 runs (10 atoms): 18 s (768 k-points) and 19 s (1,620 k-points) on 16 vCPUs (AMD EPYC).", "Our DFT code, r²SCAN single point (10 atoms, 384 k-points): 50 s on 4 vCPUs (Intel Xeon).", "Together these used 13 vCPU-minutes."]}}